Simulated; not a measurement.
{"formula": "Pd3Pt2Cu6", "space_group": "R-3m", "property": "relaxed structure and formation energy", "method": {"name": "r²SCAN", "program": "dft", "known_error": "On alloys and other crystals with few anions or none in our tests, it missed measured formation enthalpies by 0.05 eV per atom and volumes by 1.5% on average. Its competing phases and elements may have used any of our builds. Put on one zero, their energies agreed within 0.13 meV per atom in nine of ten, but about one magnetic run in fifty ended in another state."}, "notes": ["A learned potential took the relaxation's first steps, and DFT finished it. No distortion of lower symmetry was looked for, except any that an order of spins or orbitals brings, so the crystal may be unstable against one.", "The values with spin–orbit coupling rest on a further run, with no atom moved. All the others leave it out.", "The hull is built from a list of measured and predicted phases of these elements, in the same method. Most of those were relaxed by a learned potential and then loosely by DFT, which in a few left the potential's cell as it was.", "In our tests the cohesive energies of 22 transition metals missed by 0.4 eV per atom on average, and a compound carries its elements' errors in proportion.", "The states at the Fermi level are averaged over about 0.1 eV.", "A label such as Pd1 counts that element's sites, in the structure's order.", "The formation energy is relative to fcc Pd (ferromagnetic in r²SCAN, unlike the real metal; the moments lower that metal by about 10 meV per Pd atom), fcc Pt and fcc Cu.", "Our list of phases has no other structure of this formula, so none was compared."], "structure": {"cell": {"a": 2.7, "c": 69.597}, "sites": [["Pd", "3a", 0, 0, 0], ["Pd", "6c", 0, 0, 0.2726], ["Pt", "6c", 0, 0, 0.4552], ["Cu", "6c", 0, 0, 0.091], ["Cu", "6c", 0, 0, 0.1806], ["Cu", "6c", 0, 0, 0.3637]], "relaxed_in": "r²SCAN", "before_relaxation": {"source": "a calculated one from the Alexandria database", "space_group": "R-3m", "cell": {"a": 2.725, "c": 70.756}, "sites": [["Pd", "3a", 0, 0, 0], ["Pd", "6c", 0, 0, 0.2726], ["Pt", "6c", 0, 0, 0.4551], ["Cu", "6c", 0, 0, 0.091], ["Cu", "6c", 0, 0, 0.1807], ["Cu", "6c", 0, 0, 0.3637]]}}, "values": {"formation_energy_eV_per_atom": -0.11, "energy_above_hull_meV_per_atom": 37, "cohesive_energy_eV_per_atom": 4.39, "band_gap_eV": 0.0, "states_at_fermi_level_per_eV_per_atom": 0.41, "unenhanced_sommerfeld_coefficient_mJ_per_K2_per_mol_of_atoms": 0.98, "density_g_per_cm3": 12.37, "volume_Å3_per_atom": 13.31, "magnetic_order": "none", "formation_energy_with_spin_orbit_eV_per_atom": -0.104, "band_gap_with_spin_orbit_eV": 0.0, "states_at_fermi_level_with_spin_orbit_per_eV_per_atom": 0.42, "dimensions_of_bonding": 3, "is_polar": false, "nearest_neighbours_Å": {"Cu–Cu": 2.49, "Pd–Cu": 2.62, "Pt–Cu": 2.65}, "neighbours": {"Pd1": "6 Cu at 2.63 Å and 6 Pd at 2.70 Å [cuboctahedron]", "Pd2": "6 Cu (3 at 2.62 and 3 at 2.63 Å) and 6 Pd at 2.70 Å [cuboctahedron]", "Pt": "6 Cu (3 at 2.65 and 3 at 2.66 Å) and 6 Pt at 2.70 Å [cuboctahedron]", "Cu1": "3 Pd at 2.62 Å, 3 Pt at 2.65 Å and 6 Cu at 2.70 Å [cuboctahedron]", "Cu2": "9 Cu (3 at 2.49 and 6 at 2.70 Å) and 3 Pt at 2.66 Å [cuboctahedron]", "Cu3": "6 Pd at 2.63 Å and 6 Cu at 2.70 Å [cuboctahedron]"}, "lowest_mixture_of_other_formulas": [{"formula": "PdCu", "space_group": "Pm-3m", "share_of_atoms": 0.545, "formation_energy_eV_per_atom": -0.124, "structure_is_from": "the Materials Project"}, {"formula": "PtCu", "space_group": "R-3m", "share_of_atoms": 0.273, "formation_energy_eV_per_atom": -0.184, "structure_is_from": "the Materials Project"}, {"formula": "PtCu3", "space_group": "Pm-3m", "share_of_atoms": 0.182, "formation_energy_eV_per_atom": -0.158, "structure_is_from": "the Materials Project"}], "energy_above_that_mixture_meV_per_atom": 37}, "notes_on_the_results": {"notes": ["No lower state came from starting with parallel or opposed spins."]}, "run_times": {"relaxation_and_ground_state": ["The learned potential PET-MAD, first guess at the structure, which DFT may not use (11 atoms): 17 s on 4 vCPUs (AMD EPYC).", "r²SCAN single point, 10 runs (11 atoms): from 7 s (256 k-points, light settings) to 30 s (784 k-points) on 4 vCPUs, summing to 2.2 min.", "r²SCAN single point, 3 runs (22 atoms, spin-polarised, light settings): from 14 s (169 k-points) to 34 s (196 k-points) on 16 vCPUs (AMD EPYC), summing to 81 s.", "r²SCAN relaxation, 2 runs (11 atoms): 10 s (361 k-points, 6 steps) and 15 s (784 k-points, 4 steps) on 16 vCPUs (AMD EPYC).", "r²SCAN single point with band energies (11 atoms, 400 k-points, bands at 165 k-points): 9 s on 16 vCPUs (AMD EPYC).", "r²SCAN single point with density of states (11 atoms, 121 k-points, 968-point k-mesh for the density of states): 23 s on 4 vCPUs (Intel Xeon).", "r²SCAN+SOC single point with density of states (11 atoms, 121 k-points, 968-point k-mesh for the density of states): 25 s on 16 vCPUs (AMD EPYC).", "Together these used 49 vCPU-minutes."]}}